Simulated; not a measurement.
{"formula": "Ti3SiC", "space_group": "Cmcm", "property": "surface energy and work function", "of": {"face": "(0 1 0)", "termination": "half a plane of Si, with 2 Ti at 1.25 Å beneath it as cut"}, "method": {"name": "r²SCAN on a slab", "program": "dft", "known_error": "In our r²SCAN tests, work functions were 0.2 eV too low on average and up to 0.7 (37 faces of 16 crystals), and five elements' mean surface energies within 21% of measurement; compounds' are untested."}, "notes": ["The surface stress is rough: in our test on one face of a metal, it went from 0.8 to 1.9 N/m with the mesh and the thickness.", "The cut leaves half of one plane on each side, and a face that ends in a whole plane can have very different values.", "The cut breaks 34.7 Ti–Si (2.62 to 3.12 Å) and 15.4 Ti–Ti (3.04 Å) bonds per nm², for the two new faces together.", "The slab is bare and stoichiometric. A learned potential (PET-OMat) chose its cut and starting positions, from which r²SCAN relaxed it. A reconstruction may have been missed, and no other thickness was tried."], "caution": "The crystal's structure or ground state is in some doubt; see the notes after the results.", "values": {"surface_energy_J_per_m2": 2.29, "work_function_eV": 4.73, "tensile_surface_stress_averaged_over_directions_N_per_m": 0.5, "outer_atoms_move_out_from_slab_middle_A": {"Si": -0.21}}, "structure": {"cell": {"a": 3.15, "b": 10.431, "c": 8.227}, "sites": [["Ti", "4c", 0, 0.0488, 0.25], ["Ti", "8f", 0, 0.3695, 0.0457], ["Si", "4c", 0, 0.7493, 0.25], ["C", "4a", 0, 0, 0]], "relaxed_in": "r²SCAN", "starting_structure": "a calculated one from the Alexandria database", "slab": {"atoms": 60, "thickness_A": 15.6, "surface_cell": {"a": 6.3, "b": 8.23, "gamma": 90.0}}}, "ground_state": {"method": "r²SCAN", "program": "dft", "energy_above_hull_meV_per_atom": 8, "magnetic_order": "none"}, "notes_on_the_results": {"notes": ["Another cut of this face gives 2.57 J/m², as the mean of its two sides.", "The remaining notes are on the crystal's structure and ground state.", "The crystal lies 8 meV per atom above another structure of this formula, one built by analogy with a form of Ce₃SiC, in space group Pnma."]}, "run_times": {"this_property": ["The learned potential PET-OMat, first guess at the structure, which DFT may not use (10 atoms): 9 s on 4 vCPUs (AMD EPYC).", "The learned potential PET-OMat, screening and relaxations of candidate slabs, 3 runs (at most 112 atoms): from 40 s (1 face) to 4.1 min (14 faces) on 16 vCPUs (AMD EPYC), summing to 5.5 min.", "r²SCAN relaxation in a fixed cell (50 atoms, 30 k-points, cell with vacuum, 5 steps): 52 s on 16 vCPUs (Intel Xeon).", "r²SCAN single point (50 atoms, 56 k-points, cell with vacuum): 4 s on one H100 GPU.", "r²SCAN single point, 3 runs: from 50 s (10 atoms, 1,440 k-points) to 3.6 min (20 atoms, 819 k-points) on 4 vCPUs, summing to 6.7 min.", "r²SCAN relaxation in a fixed cell, 3 runs (cell with vacuum): from 40 s (30 atoms, 60 k-points, 4 steps) to 1.8 min (60 atoms, 30 k-points, 6 steps) on 16 vCPUs (AMD EPYC), summing to 3.2 min.", "r²SCAN single point, 4 runs: from 28 s (10 atoms, 1,638 k-points) to 58 s (60 atoms, 63 k-points, cell with vacuum) on 16 vCPUs (AMD EPYC), summing to 3.0 min.", "Together these used 3.8 vCPU-hours and 4 s of an H100.", "These runs were for 4 cuts of its faces together."]}}